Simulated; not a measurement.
{"formula": "KZnF3", "space_group": "Pm-3m", "property": "relaxed structure and ground state", "method": {"name": "revPBE+D3", "program": "dft", "in_general": "The crystal is relaxed with density functional theory in a plane-wave PAW code, using revPBE+D3, with spin. That is revPBE, a GGA functional, with the D3(BJ) correction for dispersion forces. DFT starts from a learned potential's guess (PET-MAD or PET-OMat) where that lies near the starting structure, and from the starting structure too where the guess goes far. A few collinear magnetic orders are tried wherever a moment survives, and the relaxation keeps the starting symmetry unless such an order lowers it. All this is at 0 K, for perfectly ordered crystals, without zero-point energy, spin–orbit coupling or a Hubbard U."}, "values": {"volume_Å3_per_atom": 14.07, "density_g_per_cm3": 3.81, "formation_energy_eV_per_atom": -2.511, "band_gap_eV": 3.87, "least_direct_gap_eV": 5.37, "magnetic_order": "none"}, "structure": {"cell": {"a": 4.128}, "sites": [["K", "1a", 0, 0, 0], ["Zn", "1b", 0.5, 0.5, 0.5], ["F", "3c", 0, 0.5, 0.5]], "relaxed_in": "revPBE+D3", "starting_structure": "a measured one from the Crystallography Open Database", "before_relaxation": {"space_group": "Pm-3m", "cell": {"a": 4.05}, "sites": [["K", "1a", 0, 0, 0], ["Zn", "1b", 0.5, 0.5, 0.5], ["F", "3c", 0, 0.5, 0.5]]}}, "measured": ["Measured at an unlisted temperature: a = 4.050 Å (Wyckoff, The Structure of Crystals, second edition, 1931; COD 5910077). Cells that old were often given in kX units, and so may be 0.2% too short. The relaxed volume is 5.9% larger."], "notes_on_the_results": {"notes": ["Relaxed KZnF₃: space group Pm-3m, 5 atoms in the primitive cell, 14.07 Å³ per atom, 3.81 g/cm³", "Neighbours: K has 12 F at 2.92 Å [KF₁₂ cuboctahedron]. Zn has 6 F at 2.06 Å [ZnF₆ octahedron]. F has 2 Zn at 2.06 Å (180° apart) and 4 K at 2.92 Å. The shortest K–Zn distance is 3.57 Å.", "Formation energy: −2.511 eV per atom, from bcc K (space group Im-3m), hcp Zn (space group P6_3/mmc) and F₂ molecules.", "Magnetism: no moments survive from a start with parallel spins.", "Band gap (revPBE+D3): 3.87 eV, indirect, from R to Γ. The least direct gap is 5.37 eV, at Γ."]}, "run_times": {"this_calculation": ["revPBE+D3 single point, 2 runs (5 atoms): 2 s (128 k-points, spin-polarised) and 2 s (9×9×9 k-mesh) on 4 vCPUs.", "revPBE+D3 relaxation (5 atoms, 128 k-points, 5 steps): 5 s on 4 vCPUs (AMD EPYC).", "revPBE+D3 single point with band energies, 2 runs (5 atoms, 128 k-points): 2 s (bands at 49 k-points) and 2 s (bands at 4 k-points) on 4 vCPUs (AMD EPYC).", "s-dftd3, D3 dispersion energies at several volumes (5 atoms): 1 s on 4 vCPUs (Intel Xeon).", "Together these used 56 vCPU-seconds."]}}